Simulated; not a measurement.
{"material": "amorphous SiO₂/largely crystalline HfO₂ with an oxide layer of 50% La and 50% Nb, at 10.9×10¹⁴ cations/cm²", "family": "thinner and thicker dipole layers between amorphous silica and largely crystalline hafnia", "design": {"dopant": "La", "codopant": "Nb", "share": 50, "cations": 12}, "added_cations_1e14_per_cm2": {"La": 5.44, "Nb": 5.44}, "method": "Learned potentials made this structure. NEP89 quenched the two films, and PET-MAD relaxed them, and then, with every mass set to 25 u, melted the middle of the stack at 5000 K, held it at 3200 K for 4.5 ps, cooled it to 1400 K in 9 ps and then to 100 K, and relaxed it. r²SCAN at 500 eV (PAW, Γ point, dipole correction) then relaxed it for up to 12 steps, towards 0.12 eV/Å. Atoms tagged 0 stayed where the potentials put them, and those tagged 2 moved as one body. The undoped stacks' and crystalline oxides' values were calculated beforehand in the DFT code, with the same PAW files. A threshold shift is the vacuum step of a blank, which is the same stack with a layer of HfO₂, less this stack's. The blank's layer has as many cations as this one. What HSE06 adds to the blank is taken from a blank with eight. No cell was tested for whether bonds still join the silica to the hafnia.", "check_against_measurements": "At this dose the method failed its check. With La, Al and Y, mean shifts from the blank were 0.37 V off, where predicting no shift gives 0.29, though the three came out in the measured order. From the stack with no layer, which wasn't the check's zero, they were 0.20 V off. The measured values were interpolated or scaled from other doses, and the other elements and quantities are unchecked at this one. Measured with La alone, in other stacks: −55 mV for each 10¹⁴/cm² (Suarez-Segovia et al., IEEE Electron Device Letters), and −0.35 V from a cap of unknown dose (Sato et al., VLSI Symposium 2008). No measured shift was compared for Nb.", "limits": "There is no silicon channel, gate metal or fixed charge, and the layer was put at the interface by hand. The potentials have no explicit long-range electrostatics. PET-MAD's energies favour large dipoles more than r²SCAN's do, so it probably exaggerates differences between layers. The slab's free faces can set its gap. The melt's height is fixed by an assumed volume for each oxide, which the added thickness mostly repeats.", "note": "This is one small glass. Its step scatters from glass to glass by 0.6 to 1.2 V, depending on the layer, so only the mean of many is a prediction. A state's shares are as the DFT code divides it among the atoms, and another division would give other shares.", "zero_of_the_shifts": "The blank only adds HfO₂ to HfO₂, which should shift nothing, yet its vacuum step lies 0.41 ± 0.05 V from that of the stack with no layer, for an unknown cause. So the zero of these shifts is unsure by about that much, and those from the blank were mostly more negative than the measured ones.", "threshold_shift_of_all_cells_V": {"mean": -0.447, "standard_error": 0.075, "cells": 128, "mean_from_the_stack_with_no_layer": -0.037}, "r2SCAN": {"vacuum_step_hafnia_less_silica_eV": -2.259, "slab_gap_eV": 3.353, "highest_filled_state_shares": {"Si": 0.02, "O": 0.96, "Hf": 0.0, "La": 0.01, "Nb": 0.01}, "lowest_empty_state_shares": {"Si": 0.0, "O": 0.35, "Hf": 0.04, "La": 0.06, "Nb": 0.55}, "threshold_shift_V": 0.895, "largest_force_left_eV_per_angstrom": 0.111, "dopants": {"La": {"effective_coordination_number": 5.09, "oxygen_bond_angstrom": 2.401, "share_of_its_oxygens_on_Si": 0.35, "share_of_its_oxygens_on_Hf": 0.23}, "Nb": {"effective_coordination_number": 4.27, "oxygen_bond_angstrom": 1.895, "share_of_its_oxygens_on_Si": 0.15, "share_of_its_oxygens_on_Hf": 0.38}}, "Si_O_Si_bridges": 42, "oxygens_on_one_Si": 12, "O_O_bonds": 0}, "structure_from_the_learned_potentials": {"cell_angstrom": [10.5, 10.5, 31.0], "elements": "Si O O O O Si Si O O O Si O Si O O Si Si O Si Si O O O O O O O Si O O Si O O O O O O O Si O Si Si O O Si O Si O O O O Si O O O O Si O O O Si O O Si O O Si O O Si Si Si O O O O Hf O O Hf Hf O O O O O Hf O O O O O Hf O O O Hf O O O O O O Hf O O Hf Hf Hf O O O O O Hf O O Hf Hf Hf O O Hf O O Hf O O O O Hf Hf O O Hf O Hf O Hf Hf O Hf Hf O O La O O La O O O O O O O La La Nb O O O O O La La O O O Nb O O O Nb O Nb O Nb O Nb", "tags": "111110100100100011010101010011010011110010011010100100100001111001011011112111211211121112121122212211112122121221111112222221212122112222122222111111111111111111111111111111111111", "positions_angstrom": [[8.568, 1.473, 14.192], [0.182, 9.841, 11.857], [3.735, 8.143, 11.809], [1.172, 7.626, 11.111], [0.337, 5.357, 14.557], [1.683, 9.349, 5.783], [9.214, 6.845, 9.493], [3.358, 4.165, 8.378], [4.925, 0.256, 5.54], [9.052, 8.178, 10.427], [9.61, 0.079, 5.967], [5.833, 0.377, 8.007], [5.253, 8.479, 11.317], [0.012, 7.313, 8.659], [5.95, 8.423, 5.211], [5.747, 9.278, 8.277], [8.588, 2.283, 9.847], [0.51, 4.257, 12.174], [7.364, 8.308, 6.055], [6.292, 9.75, 13.911], [2.105, 6.207, 7.626], [9.737, 7.758, 12.954], [8.967, 1.576, 5.789], [9.856, 1.401, 13.19], [4.511, 8.769, 7.332], [5.407, 9.036, 9.81], [7.072, 8.589, 7.638], [4.584, 9.181, 5.737], [9.2, 0.957, 10.545], [3.267, 0.298, 11.807], [1.116, 0.447, 8.088], [5.927, 9.49, 12.354], [8.209, 4.13, 6.479], [3.106, 8.949, 5.06], [5.294, 4.555, 11.656], [4.951, 10.374, 14.656], [7.282, 2.642, 10.754], [5.048, 6.373, 13.62], [8.014, 2.541, 6.711], [8.266, 6.064, 8.379], [10.257, 8.323, 11.571], [0.682, 6.831, 7.254], [0.907, 7.991, 6.176], [1.188, 1.703, 11.41], [5.889, 5.904, 12.342], [1.533, 2.036, 8.073], [10.31, 0.88, 11.733], [8.243, 2.182, 8.283], [1.367, 4.872, 9.738], [2.145, 10.183, 7.094], [6.48, 2.259, 6.303], [2.412, 0.91, 10.618], [10.131, 0.107, 7.524], [10.202, 5.732, 6.598], [7.51, 0.318, 13.835], [7.892, 6.78, 5.886], [8.597, 5.654, 6.83], [3.987, 2.076, 7.113], [8.492, 9.428, 5.647], [9.53, 5.751, 10.638], [1.386, 4.857, 13.406], [3.338, 6.4, 10.093], [9.779, 3.34, 9.984], [5.31, 1.259, 6.744], [0.48, 10.253, 5.089], [3.383, 1.918, 9.768], [3.064, 2.584, 8.311], [1.567, 10.452, 9.569], [7.297, 5.221, 12.849], [2.675, 5.5, 8.946], [2.622, 7.025, 11.463], [0.098, 4.541, 10.649], [1.842, 5.477, 20.371], [8.941, 7.484, 16.788], [1.948, 9.343, 24.127], [9.169, 2.88, 20.185], [7.115, 9.435, 20.59], [5.466, 0.152, 20.354], [8.947, 9.343, 24.125], [3.746, 9.45, 20.46], [1.978, 6.893, 21.833], [3.698, 9.017, 25.939], [1.878, 2.964, 20.324], [9.129, 5.383, 20.444], [0.114, 0.218, 22.185], [1.944, 1.37, 23.925], [0.231, 4.114, 20.807], [0.243, 5.512, 22.345], [1.006, 5.625, 17.675], [5.447, 4.091, 24.125], [8.9, 0.172, 20.269], [8.948, 4.095, 24.129], [5.466, 6.788, 21.787], [5.494, 5.154, 20.529], [3.697, 1.324, 25.88], [0.196, 6.576, 25.89], [3.699, 10.456, 24.409], [5.907, 1.076, 17.341], [7.198, 6.575, 25.885], [1.949, 4.094, 24.124], [2.229, 7.925, 19.842], [3.682, 0.215, 22.204], [3.64, 5.506, 22.246], [5.352, 1.594, 21.791], [0.2, 3.765, 25.938], [0.224, 8.002, 21.699], [5.447, 7.87, 25.515], [0.196, 10.458, 24.41], [7.392, 4.285, 20.412], [7.196, 3.765, 25.94], [0.177, 2.736, 22.244], [0.197, 9.018, 25.938], [8.945, 1.371, 23.928], [3.694, 2.771, 22.134], [3.59, 4.206, 20.604], [7.204, 8.0, 22.044], [9.029, 3.728, 16.954], [8.93, 1.577, 21.817], [8.942, 6.846, 21.81], [8.947, 7.871, 25.516], [8.949, 6.622, 23.931], [3.699, 6.574, 25.887], [5.447, 2.619, 25.515], [5.445, 1.37, 23.929], [0.197, 1.324, 25.882], [1.939, 1.568, 21.842], [7.196, 9.016, 25.94], [1.888, 0.093, 20.397], [5.445, 6.618, 23.932], [0.566, 1.883, 17.782], [8.948, 2.619, 25.514], [1.946, 7.872, 25.519], [7.293, 5.488, 22.235], [7.074, 2.728, 21.696], [0.198, 5.21, 24.416], [5.448, 9.341, 24.123], [3.698, 5.208, 24.414], [7.198, 1.324, 25.886], [0.133, 9.529, 20.357], [7.198, 5.207, 24.413], [1.946, 6.622, 23.934], [1.948, 2.62, 25.511], [7.199, 10.458, 24.412], [3.697, 3.766, 25.939], [6.711, 8.485, 14.817], [0.821, 3.724, 16.293], [3.258, 7.361, 17.024], [7.882, 2.904, 13.796], [4.728, 5.946, 15.689], [2.382, 5.987, 12.716], [3.622, 5.031, 18.585], [0.373, 9.796, 18.34], [4.716, 2.599, 19.879], [5.256, 2.326, 13.127], [3.686, 8.015, 21.979], [3.45, 10.051, 18.44], [8.745, 1.266, 17.928], [3.279, 1.308, 13.764], [1.828, 0.43, 17.683], [3.184, 2.155, 17.402], [7.49, 5.661, 18.628], [7.217, 0.243, 22.254], [7.304, 9.503, 18.366], [6.97, 3.105, 18.672], [8.651, 6.669, 14.413], [5.079, 9.422, 16.814], [5.468, 8.128, 20.169], [5.444, 3.841, 16.737], [7.051, 5.437, 15.7], [7.375, 4.432, 17.201], [6.125, 7.104, 11.303], [2.24, 3.693, 14.221], [6.072, 7.374, 17.279], [6.581, 3.29, 12.395], [8.71, 8.028, 19.966], [2.43, 6.462, 18.426], [9.063, 1.378, 15.71], [7.745, 7.649, 18.073], [2.118, 0.143, 15.944], [4.924, 2.459, 17.955]]}, "structure_after_r2SCAN": {"cell_angstrom": [10.5, 10.5, 31.0], "elements": "Si O O O O Si Si O O O Si O Si O O Si Si O Si Si O O O O O O O Si O O Si O O O O O O O Si O Si Si O O Si O Si O O O O Si O O O O Si O O O Si O O Si O O Si O O Si Si Si O O O O Hf O O Hf Hf O O O O O Hf O O O O O Hf O O O Hf O O O O O O Hf O O Hf Hf Hf O O O O O Hf O O Hf Hf Hf O O Hf O O Hf O O O O Hf Hf O O Hf O Hf O Hf Hf O Hf Hf O O La O O La O O O O O O O La La Nb O O O O O La La O O O Nb O O O Nb O Nb O Nb O Nb", "tags": "111110100100100011010101010011010011110010011010100100100001111001011011112111211211121112121122212211112122121221111112222221212122112222122222111111111111111111111111111111111111", "positions_angstrom": [[8.598, 1.436, 14.164], [0.181, 9.846, 11.918], [3.79, 8.077, 11.837], [1.261, 7.686, 11.03], [0.47, 5.333, 14.559], [1.683, 9.349, 5.783], [9.216, 6.845, 9.492], [3.358, 4.165, 8.378], [4.925, 0.256, 5.54], [9.093, 8.184, 10.434], [9.61, 0.079, 5.967], [5.833, 0.377, 8.007], [5.29, 8.413, 11.307], [0.012, 7.313, 8.659], [5.95, 8.423, 5.211], [5.747, 9.278, 8.277], [8.654, 2.285, 9.829], [0.466, 4.213, 12.178], [7.364, 8.308, 6.055], [6.389, 9.721, 13.846], [2.105, 6.207, 7.626], [9.919, 7.652, 12.902], [8.967, 1.576, 5.789], [9.871, 1.49, 13.142], [4.511, 8.769, 7.332], [5.43, 8.972, 9.803], [7.072, 8.589, 7.638], [4.584, 9.181, 5.737], [9.308, 0.962, 10.494], [3.335, 0.206, 11.728], [1.116, 0.447, 8.088], [5.971, 9.441, 12.317], [8.209, 4.13, 6.479], [3.106, 8.949, 5.06], [5.341, 4.504, 11.732], [5.079, 10.356, 14.631], [7.407, 2.655, 10.81], [5.056, 6.311, 13.684], [8.014, 2.541, 6.711], [8.266, 6.064, 8.379], [10.339, 8.325, 11.532], [0.682, 6.831, 7.254], [0.907, 7.991, 6.176], [1.277, 1.67, 11.449], [5.926, 5.857, 12.413], [1.533, 2.036, 8.073], [10.363, 0.89, 11.729], [8.243, 2.182, 8.283], [1.397, 4.91, 9.79], [2.145, 10.183, 7.094], [6.48, 2.259, 6.303], [2.453, 0.875, 10.592], [10.131, 0.107, 7.524], [10.202, 5.732, 6.598], [7.6, 0.279, 13.662], [7.892, 6.78, 5.886], [8.597, 5.654, 6.83], [3.987, 2.076, 7.113], [8.492, 9.428, 5.647], [9.533, 5.746, 10.634], [1.434, 4.799, 13.347], [3.4, 6.4, 10.053], [9.848, 3.347, 9.902], [5.31, 1.259, 6.744], [0.48, 10.253, 5.089], [3.403, 1.903, 9.753], [3.064, 2.584, 8.311], [1.562, 10.445, 9.567], [7.338, 5.196, 12.929], [2.675, 5.5, 8.946], [2.664, 7.002, 11.414], [0.103, 4.541, 10.643], [2.019, 5.504, 20.329], [9.115, 7.59, 16.744], [2.119, 9.371, 24.087], [9.36, 2.881, 20.154], [7.29, 9.438, 20.556], [5.64, 0.165, 20.331], [9.117, 9.371, 24.086], [3.916, 9.475, 20.434], [2.137, 6.908, 21.799], [3.869, 9.045, 25.9], [2.058, 2.984, 20.282], [9.298, 5.38, 20.438], [0.3, 0.23, 22.156], [2.114, 1.398, 23.886], [0.406, 4.119, 20.778], [0.43, 5.518, 22.311], [1.108, 5.705, 17.659], [5.618, 4.119, 24.086], [9.086, 0.161, 20.259], [9.119, 4.123, 24.089], [5.634, 6.799, 21.741], [5.674, 5.188, 20.452], [3.868, 1.352, 25.84], [0.367, 6.604, 25.85], [3.87, 10.484, 24.369], [6.132, 1.014, 17.338], [7.368, 6.603, 25.845], [2.119, 4.123, 24.084], [2.307, 7.979, 19.837], [3.854, 0.241, 22.174], [3.816, 5.517, 22.197], [5.529, 1.621, 21.743], [0.371, 3.793, 25.899], [0.387, 8.018, 21.73], [5.618, 7.899, 25.476], [0.367, 10.486, 24.37], [7.566, 4.289, 20.35], [7.367, 3.793, 25.901], [0.356, 2.751, 22.214], [0.367, 9.047, 25.899], [9.116, 1.399, 23.889], [3.874, 2.803, 22.087], [3.774, 4.228, 20.535], [7.374, 8.007, 22.011], [9.251, 3.644, 16.842], [9.104, 1.585, 21.768], [9.114, 6.856, 21.772], [9.117, 7.899, 25.476], [9.119, 6.65, 23.892], [3.869, 6.603, 25.848], [5.617, 2.647, 25.475], [5.616, 1.398, 23.889], [0.368, 1.353, 25.842], [2.123, 1.6, 21.801], [7.366, 9.044, 25.9], [2.068, 0.134, 20.367], [5.616, 6.646, 23.892], [0.776, 1.886, 17.68], [9.118, 2.648, 25.475], [2.117, 7.9, 25.48], [7.446, 5.499, 22.198], [7.254, 2.735, 21.649], [0.368, 5.238, 24.377], [5.619, 9.369, 24.084], [3.869, 5.237, 24.374], [7.369, 1.352, 25.846], [0.331, 9.52, 20.342], [7.369, 5.235, 24.374], [2.117, 6.65, 23.895], [2.118, 2.648, 25.472], [7.369, 10.486, 24.372], [3.868, 3.794, 25.9], [6.832, 8.472, 14.768], [1.064, 3.769, 16.272], [3.408, 7.396, 17.029], [7.861, 2.878, 13.948], [4.909, 5.919, 15.783], [2.39, 5.918, 12.614], [3.739, 5.063, 18.501], [0.532, 9.845, 18.326], [4.915, 2.619, 19.846], [5.32, 2.243, 13.096], [3.838, 8.028, 21.939], [3.635, 10.04, 18.423], [8.977, 1.167, 17.871], [3.344, 1.221, 13.676], [2.023, 0.424, 17.64], [3.399, 2.121, 17.385], [7.76, 5.613, 18.54], [7.393, 0.258, 22.223], [7.501, 9.474, 18.387], [7.165, 3.082, 18.648], [8.799, 6.69, 14.397], [5.249, 9.394, 16.745], [5.626, 8.139, 20.152], [5.659, 3.771, 16.698], [7.239, 5.464, 15.742], [7.604, 4.343, 17.137], [6.164, 7.037, 11.347], [2.293, 3.621, 14.143], [6.249, 7.369, 17.293], [6.651, 3.257, 12.439], [8.923, 8.018, 19.961], [2.538, 6.513, 18.406], [9.08, 1.165, 15.667], [7.943, 7.623, 18.053], [2.294, 0.094, 15.916], [5.152, 2.402, 17.923]]}, "run_times": ["melt and quench of 2 cells with the learned potential PET-MAD, 64 runs (180 atoms): 2,250 to 5,180 s each on 4 vCPUs (AMD EPYC, Intel Xeon).", "r²SCAN relaxation, 128 runs (180 atoms): 137 to 967 s each on 16 vCPUs (AMD EPYC, Intel Xeon).", "HSE06 single point, 4 runs (180 atoms): 591 to 1,078 s each on 16 vCPUs (AMD EPYC, Intel Xeon)."]}